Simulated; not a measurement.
{"formula": "Sr2NiN2", "space_group": "I4/mmm", "property": "band gap and magnetic moments under pressure", "method": {"name": "r²SCAN, from cells of slightly less and more volume with the shape and atoms relaxed, at 0 K", "program": "dft", "known_error": "In our tests of r²SCAN on nine mostly stiff crystals without moments, the gap's dE/d ln V was on average 1.0 eV from the measured one and its dE/dP 7 meV per GPa, though a soft crystal's error per GPa can be many times that, and those tests say nothing of a magnet's slopes."}, "notes": ["The remaining notes are on the crystal's structure and ground state.", "r²SCAN can choose the wrong magnetic order, or give one to a crystal that really has none."], "caution": "Some of these results are doubtful; see the notes after them.", "structure": {"cell": {"a": 3.819, "c": 12.442}, "sites": [["Sr", "4e", 0, 0, 0.3515], ["Ni", "2a", 0, 0, 0], ["N", "4e", 0, 0, 0.14]], "relaxed_in": "r²SCAN", "starting_structure": "a calculated one from the Materials Project"}, "values": {"gap_slope_with_pressure_meV_per_GPa": -1.9, "gap_slope_with_log_volume_eV": 0.15, "least_direct_gap_slope_with_log_volume_eV": 0.16, "log_moment_slope_with_log_volume": 0.17, "hydrostatic_bulk_modulus_GPa": 76.5}, "ground_state": {"method": "r²SCAN", "program": "dft", "energy_above_hull_meV_per_atom": 0, "band_gap_eV": 1.21, "magnetic_order": "antiferromagnetic", "kind_of_order_is_decided_in_this_method": false}, "notes_on_the_results": {"notes": ["With 2% less and more volume (steps of 0.02 in ln V), and the shape and atoms relaxed, in the same magnetic order, the pressure changes by +1.60 and −1.46 GPa, which is a bulk modulus of 76.5 GPa. Each 1% of volume changes a by 0.37% and c by 0.25%.", "The r²SCAN gap changes by −3 meV when squeezed and by +3 meV when stretched, so dE/d ln V is 0.15 eV and dE/dP is −1.9 meV per GPa.", "The least direct gap changes by −3 meV when squeezed and by +3 meV when stretched, so its dE/d ln V is 0.16 eV and its dE/dP is −2.1 meV per GPa.", "The integral of the spin density's size, which is 0.45 μB per atom, changes by −0.35% when squeezed and by +0.33% when stretched, so d ln m/d ln V is 0.17.", "A slope of under 1 eV in the volume is within the method's error, so even its sign is unsure.", "The remaining notes are on the crystal's structure and ground state.", "The magnetic order is undecided, since the states that were compared may fill their orbitals differently.", "In its magnetic order, a distortion strains the crystal by up to 0.3%, which is averaged out in the structure that is given.", "Without a U, the gap in r²SCAN of a compound with moments on an open d shell can be several times too narrow."]}, "run_times": {"this_property": ["r²SCAN relaxation in a fixed cell, 7 runs (10 atoms, 225 k-points, spin-polarised): from 11 s (2 steps) to 22 s (4 steps) on 16 vCPUs (AMD EPYC), summing to 1.8 min.", "r²SCAN single point with band energies, 3 runs (10 atoms, 225 k-points, bands at 63 k-points, spin-polarised): 12 to 18 s each on 16 vCPUs (AMD EPYC), summing to 44 s.", "Together these used 41 vCPU-minutes."]}}